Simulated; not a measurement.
{"material": "amorphous Lu₀.₇Si₀.₃O₁.₆₅ on GaN", "family": "amorphous insulators on GaN and silicon carbide", "design": {"channel": "GaN", "host": "Lu", "guest": "Si", "share": 0.3, "nitrogen": 0}, "what": "one periodic stack of amorphous Lu₀.₇Si₀.₃O₁.₆₅ and GaN(0001), with two interfaces", "formula": "Ga120Lu28H18N120O75Si12", "method": "Quenched from the melt with the learned potential PET-MAD, and partly relaxed in r²SCAN with the channel's inner planes held. The barriers use this stack's line-up, HSE06 edges for the channel, and dielectric-dependent PBE0 edges for the vibrating glass. The channel is two mirrored halves, whose backs are capped with hydrogen and face each other across a gap.", "check_against_measurements": {"summary": "Barriers for holes were compared with 18 photoemission values from three groups, mostly of simple oxides on GaN. A change of insulator within one group's values was 0.63 eV off, against 1.03 eV for predicting no change, but among the metal oxides alone it was hardly better than predicting no change. Barriers for electrons failed the same check (1.6 eV off, no better than no change), and oxynitrides, the interface's own dipole and the other properties are unchecked.", "properties": {"barrier for holes": {"bar": "missed, with an error in a change of 0.63 eV, where 0.5 was allowed and predicting no change gives 1.03", "least_change_taken_as_resolved": "0.65 eV"}}, "failed": {"barrier for electrons": "an error in a change of 1.63 eV, against a bar of 0.50 and 1.60 for predicting no change"}}, "known_limit": "Against 12 measured cases on GaN and SiC, ten of this method's conduction edges were within about 0.8 eV, as often high as low. MgO's was about 3 eV too low, and that of an oxide of Al and Ti 1.5 eV too high. So a change in the barrier for electrons between insulators was no better than predicting none.", "caveats": ["By our own rule, a cell is partly crystallised if its cations' strongest Bragg peak is over half a perfect crystal's. Glassy ones have 0.15 to 0.4 of it, and some lie between.", "The hybrid's gaps of these glasses can miss those of real films by about 2 eV either way. Silica's is 9.9 eV against a measured 8.9 (Afanas'ev and Stesmans, 2000), and MgO's barriers on GaN are 2.3 eV for holes and 0.1 for electrons, against a measured 1.2 and 2.8 (Supardan and colleagues, 2019)."], "quench_ps": 14.1, "partly_crystallised": false, "strongest_bragg_peak_of_the_cations": 0.221, "barriers_ev": {"electrons": 2.706, "holes": 0.736}, "r2scan_gap_at_one_k_point_ev": 1.928, "largest_force_left_ev_angstrom": 0.079, "structure_from_learned_potential": {"lattice_angstrom": [[9.567, 5.524, 0.0], [-9.567, 5.524, 0.0], [0.0, 0.0, 44.686]], "sites_fractional": [["Ga", 0.0065, 0.5032, 0.6302], ["Ga", 0.1639, 0.8301, 0.6266], ["Ga", 0.9998, 0.004, 0.6264], ["Ga", 0.1635, 0.3302, 0.6265], ["Ga", 0.3361, 0.669, 0.6233], ["Ga", 0.325, 0.1549, 0.6314], ["Ga", 0.4922, 0.4961, 0.6283], ["Ga", 0.6698, 0.8317, 0.6243], ["Ga", 0.5049, 0.0007, 0.6262], ["Ga", 0.6736, 0.3372, 0.6316], ["Ga", 0.8313, 0.666, 0.6277], ["Ga", 0.8386, 0.1723, 0.626], ["N", 0.167, 0.6668, 0.6126], ["N", 0.3354, 0.9974, 0.6144], ["N", 0.1695, 0.1652, 0.613], ["N", 0.3295, 0.4978, 0.6127], ["N", 0.5051, 0.8366, 0.6113], ["N", 0.498, 0.3262, 0.6173], ["N", 0.6623, 0.6608, 0.6128], ["N", 0.8326, 0.0022, 0.6121], ["N", 0.6691, 0.1712, 0.6146], ["N", 0.8371, 0.501, 0.6149], ["N", 0.9979, 0.8348, 0.6138], ["N", 0.0024, 0.3387, 0.6125], ["Ga", 0.1655, 0.666, 0.5692], ["Ga", 0.3336, 0.0003, 0.57], ["Ga", 0.1677, 0.1664, 0.5696], ["Ga", 0.333, 0.499, 0.5691], ["Ga", 0.501, 0.8343, 0.5682], ["Ga", 0.4998, 0.3315, 0.5715], ["Ga", 0.666, 0.6651, 0.5693], ["Ga", 0.8335, 0.0007, 0.5688], ["Ga", 0.6673, 0.1683, 0.57], ["Ga", 0.8339, 0.4995, 0.5707], ["Ga", 0.9993, 0.8334, 0.5697], ["Ga", 0.0008, 0.3351, 0.5693], ["N", 0.0, 0.5, 0.5554], ["N", 0.1667, 0.8333, 0.5554], ["N", 0.0, 0.0, 0.5554], ["N", 0.1667, 0.3333, 0.5554], ["N", 0.3333, 0.6667, 0.5554], ["N", 0.3333, 0.1667, 0.5554], ["N", 0.5, 0.5, 0.5554], ["N", 0.6667, 0.8333, 0.5554], ["N", 0.5, 0.0, 0.5554], ["N", 0.6667, 0.3333, 0.5554], ["N", 0.8333, 0.6667, 0.5554], ["N", 0.8333, 0.1667, 0.5554], ["Ga", 0.0, 0.5, 0.5116], ["Ga", 0.1667, 0.8333, 0.5116], ["Ga", 0.0, 0.0, 0.5116], ["Ga", 0.1667, 0.3333, 0.5116], ["Ga", 0.3333, 0.6667, 0.5116], ["Ga", 0.3333, 0.1667, 0.5116], ["Ga", 0.5, 0.5, 0.5116], ["Ga", 0.6667, 0.8333, 0.5116], ["Ga", 0.5, 0.0, 0.5116], ["Ga", 0.6667, 0.3333, 0.5116], ["Ga", 0.8333, 0.6667, 0.5116], ["Ga", 0.8333, 0.1667, 0.5116], ["N", 0.1667, 0.6667, 0.4973], ["N", 0.3333, 1.0, 0.4973], ["N", 0.1667, 0.1667, 0.4973], ["N", 0.3333, 0.5, 0.4973], ["N", 0.5, 0.8333, 0.4973], ["N", 0.5, 0.3333, 0.4973], ["N", 0.6667, 0.6667, 0.4973], ["N", 0.8333, 1.0, 0.4973], ["N", 0.6667, 0.1667, 0.4973], ["N", 0.8333, 0.5, 0.4973], ["N", 0.0, 0.8333, 0.4973], ["N", 1.0, 0.3333, 0.4973], ["Ga", 0.1667, 0.6667, 0.4535], ["Ga", 0.3333, 1.0, 0.4535], ["Ga", 0.1667, 0.1667, 0.4535], ["Ga", 0.3333, 0.5, 0.4535], ["Ga", 0.5, 0.8333, 0.4535], ["Ga", 0.5, 0.3333, 0.4535], ["Ga", 0.6667, 0.6667, 0.4535], ["Ga", 0.8333, 1.0, 0.4535], ["Ga", 0.6667, 0.1667, 0.4535], ["Ga", 0.8333, 0.5, 0.4535], ["Ga", 0.0, 0.8333, 0.4535], ["Ga", 1.0, 0.3333, 0.4535], ["N", 0.0, 0.5, 0.4392], ["N", 0.1667, 0.8333, 0.4392], ["N", 0.0, 0.0, 0.4392], ["N", 0.1667, 0.3333, 0.4392], ["N", 0.3333, 0.6667, 0.4392], ["N", 0.3333, 0.1667, 0.4392], ["N", 0.5, 0.5, 0.4392], ["N", 0.6667, 0.8333, 0.4392], ["N", 0.5, 0.0, 0.4392], ["N", 0.6667, 0.3333, 0.4392], ["N", 0.8333, 0.6667, 0.4392], ["N", 0.8333, 0.1667, 0.4392], ["Ga", 0.0, 0.5, 0.3954], ["Ga", 0.1667, 0.8333, 0.3954], ["Ga", 0.0, 0.0, 0.3954], ["Ga", 0.1667, 0.3333, 0.3954], ["Ga", 0.3333, 0.6667, 0.3954], ["Ga", 0.3333, 0.1667, 0.3954], ["Ga", 0.5, 0.5, 0.3954], ["Ga", 0.6667, 0.8333, 0.3954], ["Ga", 0.5, 0.0, 0.3954], ["Ga", 0.6667, 0.3333, 0.3954], ["Ga", 0.8333, 0.6667, 0.3954], ["Ga", 0.8333, 0.1667, 0.3954], ["N", 0.1667, 0.6667, 0.3811], ["N", 0.3333, 1.0, 0.3811], ["N", 0.1667, 0.1667, 0.3811], ["N", 0.3333, 0.5, 0.3811], ["N", 0.5, 0.8333, 0.3811], ["N", 0.5, 0.3333, 0.3811], ["N", 0.6667, 0.6667, 0.3811], ["N", 0.8333, 1.0, 0.3811], ["N", 0.6667, 0.1667, 0.3811], ["N", 0.8333, 0.5, 0.3811], ["N", 0.0, 0.8333, 0.3811], ["N", 1.0, 0.3333, 0.3811], ["H", 0.3333, 1.0, 0.3583], ["H", 0.1667, 0.1667, 0.3583], ["H", 0.3333, 0.5, 0.3583], ["H", 0.5, 0.8333, 0.3583], ["H", 0.6667, 0.6667, 0.3583], ["H", 0.6667, 0.1667, 0.3583], ["H", 0.8333, 0.5, 0.3583], ["H", 0.0, 0.8333, 0.3583], ["H", 1.0, 0.3333, 0.3583], ["Ga", 0.0008, 0.4999, 0.001], ["Ga", 0.167, 0.8321, 0.002], ["Ga", 0.9912, 0.9924, 0.0], ["Ga", 0.1659, 0.3313, 0.001], ["Ga", 0.3335, 0.6679, 0.998], ["Ga", 0.3342, 0.1674, 0.0005], ["Ga", 0.4988, 0.4998, 0.0003], ["Ga", 0.6653, 0.8364, 0.9999], ["Ga", 0.503, 0.0032, 0.0061], ["Ga", 0.6675, 0.3342, 0.0012], ["Ga", 0.8356, 0.6636, 0.0011], ["Ga", 0.8284, 0.1676, 0.9993], ["N", 0.17, 0.6668, 0.0152], ["N", 0.331, 0.0008, 0.015], ["N", 0.1611, 0.1602, 0.0138], ["N", 0.3323, 0.5009, 0.0138], ["N", 0.4994, 0.8314, 0.0151], ["N", 0.5, 0.3353, 0.0147], ["N", 0.6671, 0.6674, 0.0127], ["N", 0.831, 0.0016, 0.014], ["N", 0.6695, 0.1706, 0.0172], ["N", 0.8332, 0.498, 0.0156], ["N", 0.0001, 0.8338, 0.0149], ["N", 0.9991, 0.331, 0.0134], ["Ga", 0.1678, 0.6665, 0.0584], ["Ga", 0.3322, 0.0002, 0.0589], ["Ga", 0.1656, 0.1654, 0.0579], ["Ga", 0.3333, 0.5007, 0.0579], ["Ga", 0.4997, 0.8316, 0.0586], ["Ga", 0.5004, 0.3337, 0.0583], ["Ga", 0.6668, 0.6667, 0.0577], ["Ga", 0.833, 0.0006, 0.058], ["Ga", 0.6684, 0.1683, 0.0596], ["Ga", 0.8334, 0.4995, 0.0586], ["Ga", 0.0001, 0.8337, 0.0585], ["Ga", 0.9996, 0.3329, 0.0578], ["N", 0.0, 0.5, 0.0724], ["N", 0.1667, 0.8333, 0.0724], ["N", 0.0, 0.0, 0.0724], ["N", 0.1667, 0.3333, 0.0724], ["N", 0.3333, 0.6667, 0.0724], ["N", 0.3333, 0.1667, 0.0724], ["N", 0.5, 0.5, 0.0724], ["N", 0.6667, 0.8333, 0.0724], ["N", 0.5, 0.0, 0.0724], ["N", 0.6667, 0.3333, 0.0724], ["N", 0.8333, 0.6667, 0.0724], ["N", 0.8333, 0.1667, 0.0724], ["Ga", 0.0, 0.5, 0.1162], ["Ga", 0.1667, 0.8333, 0.1162], ["Ga", 0.0, 0.0, 0.1162], ["Ga", 0.1667, 0.3333, 0.1162], ["Ga", 0.3333, 0.6667, 0.1162], ["Ga", 0.3333, 0.1667, 0.1162], ["Ga", 0.5, 0.5, 0.1162], ["Ga", 0.6667, 0.8333, 0.1162], ["Ga", 0.5, 0.0, 0.1162], ["Ga", 0.6667, 0.3333, 0.1162], ["Ga", 0.8333, 0.6667, 0.1162], ["Ga", 0.8333, 0.1667, 0.1162], ["N", 0.1667, 0.6667, 0.1306], ["N", 0.3333, 1.0, 0.1306], ["N", 0.1667, 0.1667, 0.1306], ["N", 0.3333, 0.5, 0.1306], ["N", 0.5, 0.8333, 0.1306], ["N", 0.5, 0.3333, 0.1306], ["N", 0.6667, 0.6667, 0.1306], ["N", 0.8333, 1.0, 0.1306], ["N", 0.6667, 0.1667, 0.1306], ["N", 0.8333, 0.5, 0.1306], ["N", 0.0, 0.8333, 0.1306], ["N", 1.0, 0.3333, 0.1306], ["Ga", 0.1667, 0.6667, 0.1744], ["Ga", 0.3333, 1.0, 0.1744], ["Ga", 0.1667, 0.1667, 0.1744], ["Ga", 0.3333, 0.5, 0.1744], ["Ga", 0.5, 0.8333, 0.1744], ["Ga", 0.5, 0.3333, 0.1744], ["Ga", 0.6667, 0.6667, 0.1744], ["Ga", 0.8333, 1.0, 0.1744], ["Ga", 0.6667, 0.1667, 0.1744], ["Ga", 0.8333, 0.5, 0.1744], ["Ga", 0.0, 0.8333, 0.1744], ["Ga", 1.0, 0.3333, 0.1744], ["N", 0.0, 0.5, 0.1887], ["N", 0.1667, 0.8333, 0.1887], ["N", 0.0, 0.0, 0.1887], ["N", 0.1667, 0.3333, 0.1887], ["N", 0.3333, 0.6667, 0.1887], ["N", 0.3333, 0.1667, 0.1887], ["N", 0.5, 0.5, 0.1887], ["N", 0.6667, 0.8333, 0.1887], ["N", 0.5, 0.0, 0.1887], ["N", 0.6667, 0.3333, 0.1887], ["N", 0.8333, 0.6667, 0.1887], ["N", 0.8333, 0.1667, 0.1887], ["Ga", 0.0, 0.5, 0.2325], ["Ga", 0.1667, 0.8333, 0.2325], ["Ga", 0.0, 0.0, 0.2325], ["Ga", 0.1667, 0.3333, 0.2325], ["Ga", 0.3333, 0.6667, 0.2325], ["Ga", 0.3333, 0.1667, 0.2325], ["Ga", 0.5, 0.5, 0.2325], ["Ga", 0.6667, 0.8333, 0.2325], ["Ga", 0.5, 0.0, 0.2325], ["Ga", 0.6667, 0.3333, 0.2325], ["Ga", 0.8333, 0.6667, 0.2325], ["Ga", 0.8333, 0.1667, 0.2325], ["N", 0.1667, 0.6667, 0.2468], ["N", 0.3333, 1.0, 0.2468], ["N", 0.1667, 0.1667, 0.2468], ["N", 0.3333, 0.5, 0.2468], ["N", 0.5, 0.8333, 0.2468], ["N", 0.5, 0.3333, 0.2468], ["N", 0.6667, 0.6667, 0.2468], ["N", 0.8333, 1.0, 0.2468], ["N", 0.6667, 0.1667, 0.2468], ["N", 0.8333, 0.5, 0.2468], ["N", 0.0, 0.8333, 0.2468], ["N", 1.0, 0.3333, 0.2468], ["H", 0.3333, 1.0, 0.2696], ["H", 0.1667, 0.1667, 0.2696], ["H", 0.3333, 0.5, 0.2696], ["H", 0.5, 0.8333, 0.2696], ["H", 0.6667, 0.6667, 0.2696], ["H", 0.6667, 0.1667, 0.2696], ["H", 0.8333, 0.5, 0.2696], ["H", 0.0, 0.8333, 0.2696], ["H", 1.0, 0.3333, 0.2696], ["O", 0.4107, 0.9309, 0.7811], ["O", 0.4784, 0.1366, 0.853], ["O", 0.4894, 0.8117, 0.7136], ["Si", 0.4638, 0.6651, 0.7307], ["Lu", 0.5606, 0.0211, 0.8756], ["Si", 0.3378, 0.3329, 0.9468], ["O", 0.8419, 0.6779, 0.7259], ["O", 0.2492, 0.1279, 0.7976], ["Lu", 0.6289, 0.5053, 0.6932], ["O", 0.1334, 0.2888, 0.6665], ["O", 0.1399, 0.0251, 0.9073], ["O", 0.5851, 0.2011, 0.7936], ["Lu", 0.8355, 0.8404, 0.6978], ["Lu", 0.3241, 0.1607, 0.8794], ["O", 0.1148, 0.5471, 0.796], ["O", 0.8898, 0.9855, 0.8469], ["O", 0.4596, 0.4837, 0.6688], ["Lu", 0.327, 0.7175, 0.8691], ["O", 0.1512, 0.3339, 0.776], ["O", 0.3021, 0.3122, 0.9113], ["O", 0.5253, 0.141, 0.7382], ["O", 0.9435, 0.9644, 0.957], ["O", 0.1515, 0.816, 0.6677], ["O", 0.7096, 0.3511, 0.674], ["Lu", 0.7296, 0.9529, 0.8081], ["O", 0.5628, 0.4693, 0.8045], ["O", 0.7777, 0.1273, 0.8641], ["Lu", 0.5066, 0.6679, 0.9257], ["Lu", 0.6254, 0.36, 0.8403], ["Lu", 0.0456, 0.9971, 0.8126], ["O", 0.4636, 0.2916, 0.7013], ["O", 0.2612, 0.0891, 0.6711], ["O", 0.0665, 0.617, 0.7315], ["Si", 0.0145, 0.6656, 0.9491], ["O", 0.0193, 0.5304, 0.961], ["O", 0.13, 0.531, 0.8743], ["Lu", 0.2339, 0.4034, 0.866], ["Lu", 0.9287, 0.1672, 0.7513], ["Lu", 0.893, 0.5027, 0.7038], ["O", 0.3386, 0.304, 0.8474], ["O", 0.664, 0.3118, 0.9606], ["O", 0.9293, 0.7014, 0.8575], ["Lu", 0.1039, 0.8457, 0.883], ["Si", 0.0686, 0.3817, 0.7984], ["Lu", 0.2894, 0.3424, 0.7022], ["O", 0.9074, 0.2852, 0.7872], ["O", 0.2577, 0.8943, 0.7173], ["O", 0.3165, 0.5455, 0.7169], ["O", 0.5, 0.8379, 0.9051], ["O", 0.5886, 0.1242, 0.9156], ["O", 0.8374, 0.3157, 0.7295], ["O", 0.6525, 0.8219, 0.6669], ["Si", 0.5199, 0.8351, 0.6774], ["Si", 0.1891, 0.9464, 0.6912], ["O", 0.4166, 0.5883, 0.8831], ["O", 0.343, 0.5458, 0.8247], ["Lu", 0.3741, 0.8774, 0.9362], ["O", 0.092, 0.8493, 0.7933], ["O", 0.4624, 0.677, 0.7662], ["O", 0.9629, 0.0171, 0.6667], ["O", 0.912, 0.0129, 0.7809], ["Si", 0.4961, 0.2772, 0.7357], ["Si", 0.8858, 0.076, 0.8744], ["O", 0.0541, 0.9277, 0.7106], ["Lu", 0.0468, 0.7849, 0.747], ["Si", 0.8018, 0.8777, 0.9357], ["Si", 0.9792, 0.158, 0.6843], ["Lu", 0.9223, 0.3684, 0.8627], ["O", 0.2395, 0.7801, 0.8323], ["O", 0.5256, 0.8419, 0.8374], ["O", 0.7935, 0.1632, 0.9584], ["O", 0.0652, 0.3264, 0.8321], ["Lu", 0.0072, 0.6532, 0.8182], ["Si", 0.6525, 0.1685, 0.9486], ["O", 0.3125, 0.8915, 0.8911], ["O", 0.1809, 0.0028, 0.8499], ["O", 0.7048, 0.757, 0.8047], ["O", 0.6779, 0.0437, 0.7674], ["Lu", 0.6905, 0.6176, 0.769], ["O", 0.8248, 0.0472, 0.7094], ["O", 0.0417, 0.5311, 0.6712], ["O", 0.3653, 0.6962, 0.9572], ["O", 0.601, 0.6507, 0.7231], ["O", 0.188, 0.3176, 0.9596], ["O", 0.651, 0.416, 0.7419], ["O", 0.3793, 0.3021, 0.7512], ["O", 0.8764, 0.6668, 0.9615], ["Lu", 0.3342, 0.3422, 0.7967], ["O", 0.0741, 0.2109, 0.7156], ["O", 0.6703, 0.843, 0.9578], ["O", 0.3723, 0.715, 0.6637], ["O", 0.3396, 0.1968, 0.9596], ["O", 0.87, 0.6012, 0.7799], ["Lu", 0.0695, 0.1434, 0.9266], ["O", 0.8065, 0.6633, 0.6685], ["Si", 0.5487, 0.0723, 0.7702], ["Lu", 0.7003, 0.1598, 0.6989], ["Lu", 0.7894, 0.3791, 0.7757], ["O", 0.5402, 0.9885, 0.6688], ["O", 0.006, 0.6716, 0.9136], ["Lu", 0.3372, 0.7083, 0.7984], ["O", 0.7576, 0.3844, 0.8817], ["O", 0.6213, 0.5187, 0.8658], ["O", 0.7385, 0.7335, 0.9171], ["O", 0.4689, 0.4828, 0.9573], ["O", 0.0275, 0.2184, 0.8854], ["O", 0.1626, 0.8104, 0.9599], ["O", 0.8457, 0.9982, 0.9085], ["Lu", 0.5555, 0.6265, 0.8385], ["Lu", 0.7928, 0.5823, 0.8936], ["O", 0.5174, 0.0315, 0.9658], ["Lu", 0.3228, 0.0022, 0.8164], ["Lu", 0.2198, 0.6869, 0.6985], ["O", 0.8374, 0.4263, 0.825], ["O", 0.8689, 0.2026, 0.6674]]}, "structure_after_r2scan": {"lattice_angstrom": [[9.567, 5.524, 0.0], [-9.567, 5.524, 0.0], [0.0, 0.0, 44.686]], "sites_fractional": [["Ga", 0.0059, 0.5029, 0.6305], ["Ga", 0.1641, 0.8304, 0.6267], ["Ga", 0.0001, 0.0042, 0.6266], ["Ga", 0.1633, 0.3302, 0.6267], ["Ga", 0.3357, 0.6692, 0.6235], ["Ga", 0.3251, 0.1551, 0.6314], ["Ga", 0.4918, 0.4967, 0.6284], ["Ga", 0.6696, 0.8319, 0.6244], ["Ga", 0.5048, 0.0008, 0.6261], ["Ga", 0.6733, 0.337, 0.6318], ["Ga", 0.8311, 0.6662, 0.6279], ["Ga", 0.838, 0.1719, 0.6263], ["N", 0.1668, 0.6669, 0.6126], ["N", 0.3355, 0.9975, 0.6142], ["N", 0.1696, 0.1656, 0.6129], ["N", 0.3289, 0.498, 0.6127], ["N", 0.5049, 0.8365, 0.6111], ["N", 0.4979, 0.3269, 0.617], ["N", 0.662, 0.6612, 0.6127], ["N", 0.8326, 0.0024, 0.6121], ["N", 0.6691, 0.1712, 0.6144], ["N", 0.837, 0.5012, 0.6149], ["N", 0.9979, 0.835, 0.6137], ["N", 0.0019, 0.3384, 0.6126], ["Ga", 0.1653, 0.6659, 0.5695], ["Ga", 0.3336, 0.0003, 0.5702], ["Ga", 0.1678, 0.1666, 0.5698], ["Ga", 0.3328, 0.499, 0.5694], ["Ga", 0.501, 0.8343, 0.5684], ["Ga", 0.4998, 0.3315, 0.5718], ["Ga", 0.6659, 0.6651, 0.5695], ["Ga", 0.8335, 0.0007, 0.569], ["Ga", 0.6674, 0.1684, 0.5702], ["Ga", 0.834, 0.4997, 0.571], ["Ga", 0.9992, 0.8334, 0.5699], ["Ga", 0.0009, 0.3352, 0.5696], ["N", 0.0, 0.5, 0.5554], ["N", 0.1667, 0.8333, 0.5554], ["N", 0.0, 0.0, 0.5554], ["N", 0.1667, 0.3333, 0.5554], ["N", 0.3333, 0.6667, 0.5554], ["N", 0.3333, 0.1667, 0.5554], ["N", 0.5, 0.5, 0.5554], ["N", 0.6667, 0.8333, 0.5554], ["N", 0.5, 0.0, 0.5554], ["N", 0.6667, 0.3333, 0.5554], ["N", 0.8333, 0.6667, 0.5554], ["N", 0.8333, 0.1667, 0.5554], ["Ga", 0.0, 0.5, 0.5116], ["Ga", 0.1667, 0.8333, 0.5116], ["Ga", 0.0, 0.0, 0.5116], ["Ga", 0.1667, 0.3333, 0.5116], ["Ga", 0.3333, 0.6667, 0.5116], ["Ga", 0.3333, 0.1667, 0.5116], ["Ga", 0.5, 0.5, 0.5116], ["Ga", 0.6667, 0.8333, 0.5116], ["Ga", 0.5, 0.0, 0.5116], ["Ga", 0.6667, 0.3333, 0.5116], ["Ga", 0.8333, 0.6667, 0.5116], ["Ga", 0.8333, 0.1667, 0.5116], ["N", 0.1667, 0.6667, 0.4973], ["N", 0.3333, 1.0, 0.4973], ["N", 0.1667, 0.1667, 0.4973], ["N", 0.3333, 0.5, 0.4973], ["N", 0.5, 0.8333, 0.4973], ["N", 0.5, 0.3333, 0.4973], ["N", 0.6667, 0.6667, 0.4973], ["N", 0.8333, 1.0, 0.4973], ["N", 0.6667, 0.1667, 0.4973], ["N", 0.8333, 0.5, 0.4973], ["N", 0.0, 0.8333, 0.4973], ["N", 1.0, 0.3333, 0.4973], ["Ga", 0.1667, 0.6667, 0.4535], ["Ga", 0.3333, 1.0, 0.4535], ["Ga", 0.1667, 0.1667, 0.4535], ["Ga", 0.3333, 0.5, 0.4535], ["Ga", 0.5, 0.8333, 0.4535], ["Ga", 0.5, 0.3333, 0.4535], ["Ga", 0.6667, 0.6667, 0.4535], ["Ga", 0.8333, 1.0, 0.4535], ["Ga", 0.6667, 0.1667, 0.4535], ["Ga", 0.8333, 0.5, 0.4535], ["Ga", 0.0, 0.8333, 0.4535], ["Ga", 1.0, 0.3333, 0.4535], ["N", 0.0, 0.5, 0.4392], ["N", 0.1667, 0.8333, 0.4392], ["N", 0.0, 0.0, 0.4392], ["N", 0.1667, 0.3333, 0.4392], ["N", 0.3333, 0.6667, 0.4392], ["N", 0.3333, 0.1667, 0.4392], ["N", 0.5, 0.5, 0.4392], ["N", 0.6667, 0.8333, 0.4392], ["N", 0.5, 0.0, 0.4392], ["N", 0.6667, 0.3333, 0.4392], ["N", 0.8333, 0.6667, 0.4392], ["N", 0.8333, 0.1667, 0.4392], ["Ga", 0.0, 0.5, 0.3954], ["Ga", 0.1667, 0.8333, 0.3954], ["Ga", 0.0, 0.0, 0.3954], ["Ga", 0.1667, 0.3333, 0.3954], ["Ga", 0.3333, 0.6667, 0.3954], ["Ga", 0.3333, 0.1667, 0.3954], ["Ga", 0.5, 0.5, 0.3954], ["Ga", 0.6667, 0.8333, 0.3954], ["Ga", 0.5, 0.0, 0.3954], ["Ga", 0.6667, 0.3333, 0.3954], ["Ga", 0.8333, 0.6667, 0.3954], ["Ga", 0.8333, 0.1667, 0.3954], ["N", 0.1667, 0.6667, 0.3811], ["N", 0.3333, 1.0, 0.3811], ["N", 0.1667, 0.1667, 0.3811], ["N", 0.3333, 0.5, 0.3811], ["N", 0.5, 0.8333, 0.3811], ["N", 0.5, 0.3333, 0.3811], ["N", 0.6667, 0.6667, 0.3811], ["N", 0.8333, 1.0, 0.3811], ["N", 0.6667, 0.1667, 0.3811], ["N", 0.8333, 0.5, 0.3811], ["N", 0.0, 0.8333, 0.3811], ["N", 1.0, 0.3333, 0.3811], ["H", 0.3333, 1.0, 0.3583], ["H", 0.1667, 0.1667, 0.3583], ["H", 0.3333, 0.5, 0.3583], ["H", 0.5, 0.8333, 0.3583], ["H", 0.6667, 0.6667, 0.3583], ["H", 0.6667, 0.1667, 0.3583], ["H", 0.8333, 0.5, 0.3583], ["H", 0.0, 0.8333, 0.3583], ["H", 1.0, 0.3333, 0.3583], ["Ga", 0.001, 0.4998, 0.0006], ["Ga", 0.1671, 0.8319, 0.0018], ["Ga", 0.9914, 0.9926, 0.9997], ["Ga", 0.1662, 0.3314, 0.0008], ["Ga", 0.3337, 0.6674, 0.9977], ["Ga", 0.334, 0.1672, 0.0004], ["Ga", 0.4993, 0.4999, 0.0001], ["Ga", 0.6655, 0.8365, 0.9997], ["Ga", 0.5035, 0.0035, 0.0057], ["Ga", 0.6674, 0.3343, 0.0009], ["Ga", 0.8361, 0.6638, 0.0007], ["Ga", 0.8283, 0.1674, 0.9991], ["N", 0.1702, 0.6665, 0.0152], ["N", 0.3313, 0.0008, 0.015], ["N", 0.1611, 0.1602, 0.0138], ["N", 0.3328, 0.5007, 0.0139], ["N", 0.4997, 0.8317, 0.015], ["N", 0.5001, 0.3353, 0.0147], ["N", 0.6676, 0.6675, 0.0127], ["N", 0.8313, 0.0018, 0.014], ["N", 0.6697, 0.1709, 0.0171], ["N", 0.8335, 0.4981, 0.0155], ["N", 0.0004, 0.8341, 0.0149], ["N", 0.9994, 0.3311, 0.0133], ["Ga", 0.1678, 0.6664, 0.0581], ["Ga", 0.3322, 0.0003, 0.0587], ["Ga", 0.1655, 0.1653, 0.0578], ["Ga", 0.3333, 0.5008, 0.0577], ["Ga", 0.4996, 0.8317, 0.0583], ["Ga", 0.5005, 0.3338, 0.0581], ["Ga", 0.6668, 0.6667, 0.0575], ["Ga", 0.8331, 0.0007, 0.0578], ["Ga", 0.6684, 0.1684, 0.0594], ["Ga", 0.8334, 0.4995, 0.0584], ["Ga", 0.0001, 0.8338, 0.0583], ["Ga", 0.9995, 0.3329, 0.0576], ["N", 0.0, 0.5, 0.0724], ["N", 0.1667, 0.8333, 0.0724], ["N", 0.0, 0.0, 0.0724], ["N", 0.1667, 0.3333, 0.0724], ["N", 0.3333, 0.6667, 0.0724], ["N", 0.3333, 0.1667, 0.0724], ["N", 0.5, 0.5, 0.0724], ["N", 0.6667, 0.8333, 0.0724], ["N", 0.5, 0.0, 0.0724], ["N", 0.6667, 0.3333, 0.0724], ["N", 0.8333, 0.6667, 0.0724], ["N", 0.8333, 0.1667, 0.0724], ["Ga", 0.0, 0.5, 0.1162], ["Ga", 0.1667, 0.8333, 0.1162], ["Ga", 0.0, 0.0, 0.1162], ["Ga", 0.1667, 0.3333, 0.1162], ["Ga", 0.3333, 0.6667, 0.1162], ["Ga", 0.3333, 0.1667, 0.1162], ["Ga", 0.5, 0.5, 0.1162], ["Ga", 0.6667, 0.8333, 0.1162], ["Ga", 0.5, 0.0, 0.1162], ["Ga", 0.6667, 0.3333, 0.1162], ["Ga", 0.8333, 0.6667, 0.1162], ["Ga", 0.8333, 0.1667, 0.1162], ["N", 0.1667, 0.6667, 0.1306], ["N", 0.3333, 1.0, 0.1306], ["N", 0.1667, 0.1667, 0.1306], ["N", 0.3333, 0.5, 0.1306], ["N", 0.5, 0.8333, 0.1306], ["N", 0.5, 0.3333, 0.1306], ["N", 0.6667, 0.6667, 0.1306], ["N", 0.8333, 1.0, 0.1306], ["N", 0.6667, 0.1667, 0.1306], ["N", 0.8333, 0.5, 0.1306], ["N", 0.0, 0.8333, 0.1306], ["N", 1.0, 0.3333, 0.1306], ["Ga", 0.1667, 0.6667, 0.1744], ["Ga", 0.3333, 1.0, 0.1744], ["Ga", 0.1667, 0.1667, 0.1744], ["Ga", 0.3333, 0.5, 0.1744], ["Ga", 0.5, 0.8333, 0.1744], ["Ga", 0.5, 0.3333, 0.1744], ["Ga", 0.6667, 0.6667, 0.1744], ["Ga", 0.8333, 1.0, 0.1744], ["Ga", 0.6667, 0.1667, 0.1744], ["Ga", 0.8333, 0.5, 0.1744], ["Ga", 0.0, 0.8333, 0.1744], ["Ga", 1.0, 0.3333, 0.1744], ["N", 0.0, 0.5, 0.1887], ["N", 0.1667, 0.8333, 0.1887], ["N", 0.0, 0.0, 0.1887], ["N", 0.1667, 0.3333, 0.1887], ["N", 0.3333, 0.6667, 0.1887], ["N", 0.3333, 0.1667, 0.1887], ["N", 0.5, 0.5, 0.1887], ["N", 0.6667, 0.8333, 0.1887], ["N", 0.5, 0.0, 0.1887], ["N", 0.6667, 0.3333, 0.1887], ["N", 0.8333, 0.6667, 0.1887], ["N", 0.8333, 0.1667, 0.1887], ["Ga", 0.0, 0.5, 0.2325], ["Ga", 0.1667, 0.8333, 0.2325], ["Ga", 0.0, 0.0, 0.2325], ["Ga", 0.1667, 0.3333, 0.2325], ["Ga", 0.3333, 0.6667, 0.2325], ["Ga", 0.3333, 0.1667, 0.2325], ["Ga", 0.5, 0.5, 0.2325], ["Ga", 0.6667, 0.8333, 0.2325], ["Ga", 0.5, 0.0, 0.2325], ["Ga", 0.6667, 0.3333, 0.2325], ["Ga", 0.8333, 0.6667, 0.2325], ["Ga", 0.8333, 0.1667, 0.2325], ["N", 0.1667, 0.6667, 0.2468], ["N", 0.3333, 1.0, 0.2468], ["N", 0.1667, 0.1667, 0.2468], ["N", 0.3333, 0.5, 0.2468], ["N", 0.5, 0.8333, 0.2468], ["N", 0.5, 0.3333, 0.2468], ["N", 0.6667, 0.6667, 0.2468], ["N", 0.8333, 1.0, 0.2468], ["N", 0.6667, 0.1667, 0.2468], ["N", 0.8333, 0.5, 0.2468], ["N", 0.0, 0.8333, 0.2468], ["N", 1.0, 0.3333, 0.2468], ["H", 0.3333, 1.0, 0.2696], ["H", 0.1667, 0.1667, 0.2696], ["H", 0.3333, 0.5, 0.2696], ["H", 0.5, 0.8333, 0.2696], ["H", 0.6667, 0.6667, 0.2696], ["H", 0.6667, 0.1667, 0.2696], ["H", 0.8333, 0.5, 0.2696], ["H", 0.0, 0.8333, 0.2696], ["H", 1.0, 0.3333, 0.2696], ["O", 0.4083, 0.9295, 0.7805], ["O", 0.4794, 0.136, 0.8528], ["O", 0.4919, 0.8163, 0.7134], ["Si", 0.4643, 0.6701, 0.731], ["Lu", 0.561, 0.0202, 0.8754], ["Si", 0.3383, 0.333, 0.9469], ["O", 0.8407, 0.6791, 0.7257], ["O", 0.2484, 0.1291, 0.7967], ["Lu", 0.6266, 0.5065, 0.6935], ["O", 0.1329, 0.2879, 0.6664], ["O", 0.1404, 0.024, 0.9071], ["O", 0.5791, 0.1993, 0.7932], ["Lu", 0.8345, 0.8415, 0.6984], ["Lu", 0.3263, 0.1605, 0.8792], ["O", 0.1177, 0.5497, 0.7962], ["O", 0.8877, 0.9837, 0.8468], ["O", 0.4579, 0.4858, 0.6685], ["Lu", 0.3246, 0.7168, 0.8694], ["O", 0.1534, 0.3367, 0.7753], ["O", 0.3043, 0.3129, 0.9115], ["O", 0.5218, 0.1401, 0.7377], ["O", 0.9444, 0.9657, 0.9571], ["O", 0.1496, 0.8145, 0.6675], ["O", 0.7077, 0.3498, 0.6736], ["Lu", 0.7276, 0.9531, 0.8083], ["O", 0.5656, 0.4701, 0.8041], ["O", 0.7785, 0.1274, 0.8637], ["Lu", 0.5073, 0.6662, 0.925], ["Lu", 0.6242, 0.3602, 0.8407], ["Lu", 0.0456, 0.9985, 0.8121], ["O", 0.4602, 0.2916, 0.7007], ["O", 0.2605, 0.0863, 0.6704], ["O", 0.0649, 0.6172, 0.7314], ["Si", 0.0157, 0.6658, 0.9489], ["O", 0.0179, 0.5288, 0.9605], ["O", 0.13, 0.5298, 0.8737], ["Lu", 0.2346, 0.402, 0.8654], ["Lu", 0.9276, 0.1682, 0.7514], ["Lu", 0.8905, 0.5017, 0.7046], ["O", 0.3452, 0.3061, 0.8473], ["O", 0.6638, 0.3127, 0.9604], ["O", 0.9302, 0.7, 0.8574], ["Lu", 0.1068, 0.8468, 0.8821], ["Si", 0.0707, 0.3838, 0.798], ["Lu", 0.2878, 0.3463, 0.7032], ["O", 0.91, 0.2905, 0.7864], ["O", 0.2587, 0.8938, 0.7168], ["O", 0.317, 0.5513, 0.7169], ["O", 0.501, 0.8374, 0.9053], ["O", 0.5927, 0.1266, 0.9153], ["O", 0.8361, 0.3148, 0.7294], ["O", 0.6518, 0.8225, 0.6667], ["Si", 0.5195, 0.8364, 0.6773], ["Si", 0.1887, 0.9456, 0.6911], ["O", 0.4155, 0.5879, 0.8827], ["O", 0.3436, 0.543, 0.8242], ["Lu", 0.3744, 0.8761, 0.9361], ["O", 0.0916, 0.85, 0.7934], ["O", 0.463, 0.6839, 0.7663], ["O", 0.9611, 0.0159, 0.6664], ["O", 0.9097, 0.0142, 0.781], ["Si", 0.494, 0.2773, 0.7351], ["Si", 0.8857, 0.0751, 0.8743], ["O", 0.054, 0.9275, 0.7103], ["Lu", 0.0455, 0.7848, 0.7473], ["Si", 0.8022, 0.8788, 0.9358], ["Si", 0.9773, 0.1565, 0.6844], ["Lu", 0.922, 0.3677, 0.8625], ["O", 0.2378, 0.7827, 0.833], ["O", 0.5244, 0.8419, 0.8374], ["O", 0.7936, 0.164, 0.9584], ["O", 0.0657, 0.3254, 0.8315], ["Lu", 0.0072, 0.6526, 0.818], ["Si", 0.6531, 0.1696, 0.9484], ["O", 0.3156, 0.8954, 0.8913], ["O", 0.1812, 0.0062, 0.8495], ["O", 0.7041, 0.7579, 0.8045], ["O", 0.6773, 0.0466, 0.7669], ["Lu", 0.6911, 0.6191, 0.7692], ["O", 0.824, 0.0461, 0.7091], ["O", 0.0393, 0.5306, 0.6712], ["O", 0.366, 0.6943, 0.9571], ["O", 0.5989, 0.6522, 0.723], ["O", 0.1886, 0.3182, 0.9596], ["O", 0.65, 0.4154, 0.7409], ["O", 0.38, 0.3062, 0.7508], ["O", 0.8783, 0.6686, 0.9613], ["Lu", 0.3354, 0.3436, 0.7966], ["O", 0.073, 0.2114, 0.7155], ["O", 0.6705, 0.8431, 0.9579], ["O", 0.3715, 0.7167, 0.6635], ["O", 0.3389, 0.1964, 0.9597], ["O", 0.8704, 0.6016, 0.7793], ["Lu", 0.0718, 0.1435, 0.9263], ["O", 0.8036, 0.6631, 0.6683], ["Si", 0.5459, 0.0716, 0.7697], ["Lu", 0.6988, 0.1594, 0.6996], ["Lu", 0.7855, 0.3779, 0.776], ["O", 0.5409, 0.9898, 0.6681], ["O", 0.0097, 0.6737, 0.9135], ["Lu", 0.3391, 0.7102, 0.7994], ["O", 0.7583, 0.3847, 0.8815], ["O", 0.6237, 0.5215, 0.866], ["O", 0.739, 0.7342, 0.9173], ["O", 0.4705, 0.4826, 0.9574], ["O", 0.0287, 0.2165, 0.885], ["O", 0.1642, 0.8094, 0.9601], ["O", 0.8458, 0.9984, 0.9085], ["Lu", 0.5559, 0.626, 0.8384], ["Lu", 0.7949, 0.5828, 0.8935], ["O", 0.517, 0.0328, 0.9655], ["Lu", 0.3243, 0.006, 0.8159], ["Lu", 0.2181, 0.6865, 0.6989], ["O", 0.836, 0.4252, 0.8246], ["O", 0.8673, 0.2016, 0.6673]]}, "definitions": "The barrier for holes is the channel's valence edge less the insulator's, and that for electrons is the insulator's conduction edge less the channel's. By our own rule, the glass's valence edge passes over one filled level for every 20 anions, which in oxides usually puts it 0.2 to 0.7 eV under the highest, and with nitrogen can put it further. Its conduction edge passes over up to as many empty levels that are spread over fewer than ten atoms.", "run_times": ["r²SCAN and HSE06 on the channel's crystal (4 atoms): 11 s on 16 vCPUs (Intel Xeon).", "melt, quench and vibrations of the glass with PET-MAD, 6 runs (106 atoms): 915 to 2,769 s each on 4 vCPUs (AMD EPYC, Intel Xeon).", "r²SCAN relaxation of the glass in the DFT code, 6 runs (106 atoms): 252 to 762 s each on 16 vCPUs (AMD EPYC, Intel Xeon).", "levels of the glass in the DFT code, once with HSE06 and twice with dielectric-dependent PBE0, 6 runs (106 atoms): 599 to 794 s each on 16 vCPUs (Intel Xeon).", "melt and quench of the insulator on the channel with PET-MAD, 10 runs (283 atoms): 1,210 to 1,611 s each on 16 vCPUs (AMD EPYC).", "r²SCAN relaxation of the stack in the DFT code, 10 runs (373 atoms): 487 to 1,482 s each on 16 vCPUs (AMD EPYC, Intel Xeon)."]}